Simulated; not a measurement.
{"formula": "CaCuSn2", "space_group": "P2_1/m", "property": "relaxed structure and formation energy", "method": {"name": "r²SCAN", "program": "dft", "known_error": "On alloys and other crystals with few anions or none in our tests, it missed measured formation enthalpies by 0.05 eV per atom and volumes by 1.5% on average. Its competing phases and elements may have used any of our builds. Put on one zero, their energies agreed within 0.13 meV per atom in nine of ten, but about one magnetic run in fifty ended in another state."}, "notes": ["A learned potential took the relaxation's first steps, and DFT finished it. No distortion of lower symmetry was looked for, except any that an order of spins or orbitals brings, so the crystal may be unstable against one.", "The values with spin–orbit coupling rest on a further run, with no atom moved. All the others leave it out.", "The hull is built from a list of measured and predicted phases of these elements, in the same method. Most of those were relaxed by a learned potential and then loosely by DFT, which in a few left the potential's cell as it was.", "In our tests the cohesive energies of 22 transition metals missed by 0.4 eV per atom on average, and a compound carries its elements' errors in proportion.", "The states at the Fermi level are averaged over about 0.1 eV.", "A label such as Sn1 counts that element's sites, in the structure's order.", "The formation energy is relative to fcc Ca, fcc Cu and grey Sn.", "r²SCAN puts grey tin, the reference for Sn, about 0.1 eV per atom too far below white tin, the metal (against the real difference in Mehl et al., arXiv:2010.07168). So a metal's formation energy can be about 0.1 eV too high for each Sn atom, as our fit to measured intermetallics also finds, with a wide scatter. That changes its energy above the hull only where elemental Sn is a competing phase."], "values": {"formation_energy_eV_per_atom": -0.397, "energy_above_hull_meV_per_atom": 20, "cohesive_energy_eV_per_atom": 3.52, "band_gap_eV": 0.0, "states_at_fermi_level_per_eV_per_atom": 0.27, "unenhanced_sommerfeld_coefficient_mJ_per_K2_per_mol_of_atoms": 0.62, "density_g_per_cm3": 5.92, "volume_Å3_per_atom": 23.92, "magnetic_order": "none", "formation_energy_with_spin_orbit_eV_per_atom": -0.397, "band_gap_with_spin_orbit_eV": 0.0, "states_at_fermi_level_with_spin_orbit_per_eV_per_atom": 0.26, "dimensions_of_bonding": 3, "is_polar": false, "nearest_neighbours_Å": {"Cu–Sn": 2.51, "Ca–Sn": 3.37}, "neighbours": {"Ca": "10 Sn at 3.37 to 3.74 Å and 4 Cu (2 at 3.37 and 2 at 3.40 Å)", "Cu": "5 Sn at 2.51 to 2.69 Å and 4 Ca (2 at 3.37 and 2 at 3.40 Å)", "Sn1": "1 Cu at 2.51 Å, 2 Sn at 2.79 Å and 6 Ca at 3.37 to 3.74 Å", "Sn2": "4 Cu (2 at 2.67, 1 at 2.68 and 1 at 2.69 Å), 4 Sn (2 at 3.13 and 2 at 3.15 Å) and 4 Ca (2 at 3.52 and 2 at 3.56 Å) [distorted cuboctahedron]"}, "lowest_mixture_of_other_formulas": [{"formula": "CaCu2Sn2", "space_group": "C2/m", "share_of_atoms": 0.625, "formation_energy_eV_per_atom": -0.338, "structure_is_from": "the Materials Project"}, {"formula": "CaSn2", "space_group": "R-3m", "share_of_atoms": 0.375, "formation_energy_eV_per_atom": -0.548, "structure_is_by_analogy": true}], "energy_above_that_mixture_meV_per_atom": 20}, "structure": {"cell": {"a": 4.434, "b": 4.451, "c": 9.931, "beta": 102.56}, "sites": [["Ca", "2e", 0.1138, 0.25, 0.2156], ["Cu", "2e", 0.3277, 0.25, 0.6541], ["Sn", "2e", 0.4436, 0.25, 0.9133], ["Sn", "2e", 0.7503, 0.25, 0.4977]], "relaxed_in": "r²SCAN", "before_relaxation": {"source": "a calculated one from the Alexandria database", "space_group": "P2_1/m", "cell": {"a": 4.497, "b": 4.491, "c": 9.896, "beta": 100.62}, "sites": [["Ca", "2e", 0.143, 0.25, 0.2223], ["Cu", "2e", 0.3229, 0.25, 0.6573], ["Sn", "2e", 0.3853, 0.25, 0.9185], ["Sn", "2e", 0.7542, 0.25, 0.4989]]}}, "notes_on_the_results": {"notes": ["Another structure of this formula, one built by analogy with a form of SrCuSn₂, in space group Cmcm, lies 1 meV per atom below the crystal, which counts as a tie, and has nearly the same volume.", "No moments survive from a start with parallel spins."]}, "run_times": {"relaxation_and_ground_state": ["The learned potential PET-MAD, first guess at the structure, which DFT may not use (8 atoms): 11 s on 4 vCPUs (AMD EPYC).", "r²SCAN single point, 3 runs (8 atoms): from 12 s (48 k-points, spin-polarised) to 18 s (168 k-points, spin-polarised, light settings) on 4 vCPUs (AMD EPYC), summing to 45 s.", "r²SCAN single point (8 atoms, 480 k-points): 11 s on 16 vCPUs (AMD EPYC).", "r²SCAN relaxation, 2 runs (8 atoms, 6 steps): 11 s (210 k-points) and 28 s (480 k-points) on 16 vCPUs (AMD EPYC).", "r²SCAN single point with band energies (8 atoms, 252 k-points, bands at 358 k-points): 13 s on 16 vCPUs (AMD EPYC).", "r²SCAN single point with density of states (8 atoms, 96 k-points, 768-point k-mesh for the density of states): 14 s on 16 vCPUs (Intel Xeon).", "r²SCAN+SOC single point with density of states (8 atoms, 96 k-points, 768-point k-mesh for the density of states): 41 s on 16 vCPUs (Intel Xeon).", "Together these used 35 vCPU-minutes."]}}